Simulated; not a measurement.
{"subject": "4H-SiC with N on 2.78% of the C sites (1.3×10²¹ cm⁻³)", "series": ["Dopants on 2.78% of the C sites of 4H-SiC (1.3×10²¹ cm⁻³)", "N on C in 4H-SiC"], "host": {"name": "4H-SiC", "space_group": "P6_3mc", "conventional_vectors_ang": {"a": [1.539, -2.665, 0.0], "b": [-3.078, 0.0, 0.0], "c": [0.0, 0.0, -10.077]}, "about": "Its lattice was relaxed beforehand in our DFT code, with r²SCAN.", "conduction_edge_at": "M", "valence_edge_at": "Γ"}, "cell": {"about": "One neutral dopant in a periodic cell with the undoped lattice, so the dopants form an ordered array, all of them substitutional, with no pairs, clusters or compensating defects. It doesn't show whether so much can be dissolved, or how much of it would be active in a real sample. In particular, one neutral dopant can't form a negative DX centre by taking another's electron.", "formula": "Si36C35N", "nearest_dopants_apart_ang": 9.2, "vectors_ang": [[9.233, 0.0, 0.0], [-4.617, 7.996, 0.0], [0.0, 0.0, 10.077]]}, "structure": {"method": "r²SCAN in VASP 6.6.1 (our patched build), on a k-mesh of 3×3×3, through Γ, with our own optimiser. PBEsol first relaxed 12 starts with no symmetry in a cell of 72 atoms: the dopant on each of the 2 distinct sites, and on the best one or two, with its neighbours moved out or in, with a bond broken in either of two ways, and shaken. r²SCAN then relaxed the lowest few there, each with the symmetry that it nearly had, and the best once more with no symmetry and a bond stretched. A form with less symmetry is taken only if it's lower by about 0.03 eV. In r²SCAN, a dopant whose valence differs from the replaced atom's began with a moment, and unless one is given lost it, or was lower without it. A hybrid's own relaxation, which wasn't run, might trap a carrier that this leaves free.", "site": "C 2b, beside 4 Si (hexagonal)", "point_group": "3m", "keeps_the_site's_symmetry": true, "dopant's_move_ang": 0.0, "bonds_ang": ["Si 1.913", "Si 1.913", "Si 1.913", "Si 1.917"], "the_replaced_atom's_bonds_ang": ["Si 1.883", "Si 1.883", "Si 1.883", "Si 1.895"], "atoms_near_the_dopant_ang": ["N 0.000 0.000 0.000", "Si 1.563 0.902 0.635", "Si -1.563 0.902 0.635", "Si 0.000 -1.805 0.635", "Si 0.000 0.000 -1.917", "C 1.527 0.882 2.503", "C -1.527 0.882 2.503", "C 0.000 -1.764 2.503", "C -1.528 2.658 0.000", "C 1.538 -2.653 0.000", "C 3.066 -0.005 0.000", "C 1.528 2.658 0.000", "C -3.066 -0.005 0.000", "C -1.538 -2.653 0.000", "C 1.534 0.885 -2.504", "C -1.534 0.885 -2.504", "C 0.000 -1.771 -2.504", "Si 0.000 3.560 0.635", "Si 3.083 -1.780 0.635", "Si -3.083 -1.780 0.635", "Si 1.542 -0.891 3.149", "Si 0.000 1.781 3.149", "Si -1.542 -0.891 3.149", "Si -1.538 2.672 -1.897", "Si 1.545 -2.667 -1.897", "Si 3.082 -0.004 -1.897", "Si 1.537 2.672 -1.897", "Si -3.082 -0.004 -1.897", "Si -1.545 -2.667 -1.897"], "other_forms": [{"energy_over_it_eV": 0.02, "site": "C 2a, beside 4 Si (quasi-cubic)", "point_group": "3m", "keeps_the_site's_symmetry": true, "dopant's_move_ang": 0.0, "bonds_ang": ["Si 1.910", "Si 1.914", "Si 1.914", "Si 1.914"]}], "notes": ["Another site or form lies close, and the other methods might prefer it."]}, "lattice_strain": {"method": "r²SCAN in VASP 6.6.1 (our patched build): the doped cell's stress, less the undoped cell's and corrected for the plane waves' cutoff and the forces left on its atoms, over the host's stiffness. This is the strain that would free the cell, to first order, averaged over the dopant's orientations. It includes the free carriers' own effect. The bands below are at the undoped lattice, and the gap's further change is the undoped host's under this strain, in r²SCAN.", "known_error": "Against measured lattices, for 17 dopants in Si, Ge, diamond, GaAs, GaSb and two oxides, the median error in the strain over the dopants' density was 0.25 Å³, or 9%, with every sign right, which passed our check. In those oxides, Nb's in SrTiO₃ was 1% too large, and Sn's in In₂O₃ 37% too small. It has no layered host.", "mean_linear_strain_percent": -0.094, "by_axis_percent": {"across c": -0.082, "along c": -0.117}, "linear_strain_over_the_dopants'_density_ang3": -0.7, "gap's_further_change_eV": 0.004}, "bands": {"method": "Each method is a self-consistent run in VASP 6.6.1 (our patched build) on the structure above, with a Gaussian smearing of 0.08 eV and no spin–orbit coupling. Our own script unfolds its orbitals by projecting them on the host's Bloch states. A doped cell's band edge is where most of the weight of the host's edge state has gone, so the dopant's own states may lie in the gap beyond it. Where the dopant splits degenerate states, an edge or valley is the mean of those that fold onto one k-point of the cell. Changes are from the same cell with no dopant, and an edge's own shift is against the mean potential at the cores of the host's atoms beyond the dopant's neighbours. A share on an atom is that of the weight within all the atoms' spheres. Carriers count as free where over half of their orbital (or 35%, if that gives a whole number of them) lies on the host's few states nearest the edge, or nearly all on its nearest dozen, and the edge itself holds some. Two filled orbitals that share one such state evenly count as one. The plane waves reach 430 eV, with the PAW files C_GW, N_GW and Si_GW. The undoped host's Fermi surface for that many carriers comes from fine k-meshes of its primitive cell, in the same method, at 0 K, and gives the rigid bands' values. The unfolded band's shift and slope at 4 pairs of k-points then give the values with the dopant, and those with the same carriers in a uniform background in its place. Those points lie away from the array's Bragg planes, on HSE06's surface for the nearest of 0.5, 1, 2 or 3 carriers in the cell. An ordered array also slows an orbital just by mixing in the host's states that it folds nearby, as a random alloy wouldn't. So the slope is divided by that which the same mixture of up to 14 of the nearest would have in the rigid bands. The Fermi level and the edges keep the array's repulsion between those states, except among nearly level ones, whose mean is taken. The optical mass is ne²/ε₀ωp², with ωp unscreened, so a measured plasma edge lies lower by about √ε∞. It has no enhancement by phonons. None of these functionals has the carriers' dynamical screening, which narrows a real doped crystal's gap, and only the hybrid has part of their exchange. The array folds host states near the conduction edge onto each other, and the dopant's self-consistent potential mixes them. The scattering potential is the root-mean-square matrix element between those that first become nearly level, about 0.40 eV from the edge and 0.79 Å⁻¹ apart, times the cell's volume. Where a second band is nearly level at the same wavevector, the mean includes the element with it too, which may be zero by symmetry. In the Born approximation the rate of scattering between them goes as its square. It isn't a mobility, and says nothing of scattering between other states. It's left out where the dopant mixes them strongly with further levels.", "known_error": "The masses missed our check against measured plasma energies: for 10 pairs of host and dopant, HSE06's median error was 32%, and the meta-GGAs' 19 to 34%. In HSE06, Mo in In₂O₃ got no mass, and counts as a miss. P in Ge was within 1%, Sn in In₂O₃ about 10% too light, C in GaAs 45% too heavy, and Nb in SrTiO₃ 65% too light. Two labs' masses for Al in ZnO themselves differ by a factor of 1.8. The rise of the absorption edge, or of the Fermi level over the valence edge, missed our check: for 10 donors in oxides and GaN, HSE06's was always above the measured one, by a median of 0.24 eV, or 82%, and the meta-GGAs' by 0.23 to 0.29 eV. It had the right order in 39 of the 41 pairs of one lab's samples that differ by over 0.05 eV. The gap's narrowing by carriers missed our check: for Si in β-Ga₂O₃ and Zn in GaAs, HSE06 gave only about 12% of that inferred from measurements, and the meta-GGAs about 5%. In our tests on F in ZnO and Al in Si, a cutoff of 620 eV with finer grids moved the meta-GGAs' change of gap, Fermi level and mass by at most 1%. For Al in 54 atoms of Si, a finer k-mesh moved HSE06's by 3%, 1% and under 1%. The array's shape matters. For 147 dopants in two shapes of cell, scaled to one concentration, r²SCAN's change of gap differed by a median of 0.012 eV (28% of it), and for one in ten by over 0.04 eV, or more than its own size. Between two shapes of cell, for 120 donors and acceptors in r²SCAN, the dopant's effect on the Fermi level differed by a median of 0.006 eV (2% of its depth), and for one in ten by over 0.04 eV (9%). Its effect on the mass differed by under 4% of the mass for nine in ten.", "HSE06, a screened hybrid": {"k_mesh": "2×2×2, shifted off Γ", "spin": "It was run without spin.", "outcome": "Each dopant gives 1 free electron to the host's conduction band, or 1.3×10²¹ cm⁻³.", "undoped_gap_eV": 3.137, "gap_change_eV": -0.003, "conduction_edge": {"shift_eV": -0.058, "weight_kept_percent": 100, "on_the_dopant_percent": 1.1, "split_between": [{"shift_eV": -0.064, "weight_percent": 92}, {"shift_eV": 0.01, "weight_percent": 8}]}, "valence_edge": {"shift_eV": -0.055, "weight_kept_percent": 96, "on_the_dopant_percent": 0.7}, "free_electrons": {"with_the_dopant": {"fermi_level_above_the_conduction_edge_eV": 0.324, "fermi_level_above_the_valence_edge_eV": 3.458, "optical_mass_in_electron_masses": 0.446, "unscreened_plasma_energy_eV": 2.04}, "undoped_in_a_uniform_background": {"gap_change_eV": -0.046, "fermi_level_above_the_conduction_edge_eV": 0.384, "optical_mass_in_electron_masses": 0.426, "unscreened_plasma_energy_eV": 2.08}, "undoped_with_rigid_bands": {"fermi_level_above_the_conduction_edge_eV": 0.377, "optical_mass_in_electron_masses": 0.432, "optical_mass_by_axis": {"across c": 0.364, "along c": 0.691}, "unscreened_plasma_energy_eV": 2.07, "states_at_the_fermi_level_per_eV_cm3": 7.6e+21}}, "band_at_the_fermi_surface": {"slope_over_the_undoped_band's": 0.97, "at_each_pair_of_k_points": [0.89, 0.98, 0.99, 0.99], "with_only_the_seven_nearest_put_down_to_the_array": 0.96, "with_the_array's_own_slowing": 0.93, "weight_kept_percent": 93, "on_the_dopant_percent": 2.3, "mostly_in_its_shell": "s", "on_the_replaced_atom_when_undoped_percent": 0.7}, "scattering_potential_for_electrons_eV_ang3": 17.0}, "r²SCAN, a meta-GGA": {"k_mesh": "6×6×6, shifted off Γ", "spin": "It was run without spin.", "outcome": "Each dopant gives 1 free electron to the host's conduction band, or 1.3×10²¹ cm⁻³.", "undoped_gap_eV": 2.605, "gap_change_eV": 0.017, "conduction_edge": {"shift_eV": -0.038, "weight_kept_percent": 100, "on_the_dopant_percent": 1.0}, "valence_edge": {"shift_eV": -0.055, "weight_kept_percent": 95, "on_the_dopant_percent": 0.7}, "free_electrons": {"with_the_dopant": {"fermi_level_above_the_conduction_edge_eV": 0.325, "fermi_level_above_the_valence_edge_eV": 2.947, "optical_mass_in_electron_masses": 0.462, "unscreened_plasma_energy_eV": 2.0}, "undoped_in_a_uniform_background": {"gap_change_eV": -0.012, "fermi_level_above_the_conduction_edge_eV": 0.379, "optical_mass_in_electron_masses": 0.442, "unscreened_plasma_energy_eV": 2.05}, "undoped_with_rigid_bands": {"fermi_level_above_the_conduction_edge_eV": 0.378, "optical_mass_in_electron_masses": 0.442, "optical_mass_by_axis": {"across c": 0.375, "along c": 0.691}, "unscreened_plasma_energy_eV": 2.05, "states_at_the_fermi_level_per_eV_cm3": 7.7e+21}, "rigid_bands'_change_with_spin_orbit_coupling": {"fermi_level's_depth_eV": 0.0, "optical_mass_percent": 0}}, "band_at_the_fermi_surface": {"slope_over_the_undoped_band's": 0.96, "at_each_pair_of_k_points": [0.86, 0.97, 0.98, 0.98], "with_only_the_seven_nearest_put_down_to_the_array": 0.95, "with_the_array's_own_slowing": 0.92, "weight_kept_percent": 93, "on_the_dopant_percent": 2.4, "mostly_in_its_shell": "s", "on_the_replaced_atom_when_undoped_percent": 0.7}, "scattering_potential_for_electrons_eV_ang3": 15.0}, "TASK, a meta-GGA made for band gaps": {"k_mesh": "6×6×6, shifted off Γ", "spin": "It was run without spin.", "outcome": "Each dopant gives 1 free electron to the host's conduction band, or 1.3×10²¹ cm⁻³.", "undoped_gap_eV": 2.955, "gap_change_eV": -0.002, "conduction_edge": {"shift_eV": -0.062, "weight_kept_percent": 100, "on_the_dopant_percent": 0.9}, "valence_edge": {"shift_eV": -0.059, "weight_kept_percent": 95, "on_the_dopant_percent": 0.6}, "free_electrons": {"with_the_dopant": {"fermi_level_above_the_conduction_edge_eV": 0.379, "fermi_level_above_the_valence_edge_eV": 3.331, "optical_mass_in_electron_masses": 0.444, "unscreened_plasma_energy_eV": 2.04}, "undoped_in_a_uniform_background": {"gap_change_eV": -0.035, "fermi_level_above_the_conduction_edge_eV": 0.433, "optical_mass_in_electron_masses": 0.426, "unscreened_plasma_energy_eV": 2.09}, "undoped_with_rigid_bands": {"fermi_level_above_the_conduction_edge_eV": 0.431, "optical_mass_in_electron_masses": 0.427, "optical_mass_by_axis": {"across c": 0.368, "along c": 0.628}, "unscreened_plasma_energy_eV": 2.08, "states_at_the_fermi_level_per_eV_cm3": 7.2e+21}}, "band_at_the_fermi_surface": {"slope_over_the_undoped_band's": 0.96, "at_each_pair_of_k_points": [0.85, 0.98, 0.98, 0.99], "with_only_the_seven_nearest_put_down_to_the_array": 0.96, "with_the_array's_own_slowing": 0.93, "weight_kept_percent": 94, "on_the_dopant_percent": 2.3, "mostly_in_its_shell": "s", "on_the_replaced_atom_when_undoped_percent": 0.7}, "scattering_potential_for_electrons_eV_ang3": 20.0}, "LAK, a meta-GGA made for gaps and bonding": {"k_mesh": "6×6×6, shifted off Γ", "spin": "It was run without spin.", "outcome": "Each dopant gives 1 free electron to the host's conduction band, or 1.3×10²¹ cm⁻³.", "undoped_gap_eV": 3.008, "gap_change_eV": -0.003, "conduction_edge": {"shift_eV": -0.058, "weight_kept_percent": 100, "on_the_dopant_percent": 1.2, "split_between": [{"shift_eV": -0.067, "weight_percent": 90}, {"shift_eV": 0.033, "weight_percent": 9}]}, "valence_edge": {"shift_eV": -0.055, "weight_kept_percent": 95, "on_the_dopant_percent": 0.7}, "free_electrons": {"with_the_dopant": {"fermi_level_above_the_conduction_edge_eV": 0.313, "fermi_level_above_the_valence_edge_eV": 3.318, "optical_mass_in_electron_masses": 0.475, "unscreened_plasma_energy_eV": 1.98}, "undoped_in_a_uniform_background": {"gap_change_eV": -0.034, "fermi_level_above_the_conduction_edge_eV": 0.372, "optical_mass_in_electron_masses": 0.453, "unscreened_plasma_energy_eV": 2.02}, "undoped_with_rigid_bands": {"fermi_level_above_the_conduction_edge_eV": 0.37, "optical_mass_in_electron_masses": 0.455, "optical_mass_by_axis": {"across c": 0.386, "along c": 0.704}, "unscreened_plasma_energy_eV": 2.02, "states_at_the_fermi_level_per_eV_cm3": 7.9e+21}}, "band_at_the_fermi_surface": {"slope_over_the_undoped_band's": 0.96, "at_each_pair_of_k_points": [0.86, 0.97, 0.98, 0.98], "with_only_the_seven_nearest_put_down_to_the_array": 0.95, "with_the_array's_own_slowing": 0.91, "weight_kept_percent": 91, "on_the_dopant_percent": 2.5, "mostly_in_its_shell": "s", "on_the_replaced_atom_when_undoped_percent": 0.7}, "scattering_potential_for_electrons_eV_ang3": 20.0}, "agreement": "The methods agree on the number of free carriers. At the undoped lattice the gap changes by no more than 0.01 eV in HSE06, TASK and LAK, and widens in r²SCAN. Against the rigid bands', the optical mass changes by no more than 8% in HSE06, r²SCAN, TASK and LAK."}, "run_times": ["PBEsol relaxation of a doped cell in VASP, 12 runs (72 atoms): 187 to 567 s each on 8 vCPUs (AMD EPYC, Intel Xeon).", "r²SCAN relaxation of a doped cell in VASP, 3 runs (72 atoms): 398 to 1,797 s each on 32 vCPUs (AMD EPYC, Intel Xeon).", "r²SCAN bands of the doped cell in VASP (72 atoms): 715 s on 32 vCPUs (AMD EPYC).", "r²SCAN stress of the doped cell in VASP (72 atoms): 876 s on 32 vCPUs (AMD EPYC).", "r²SCAN stress of the undoped cell in VASP (72 atoms): 927 s on 32 vCPUs (AMD EPYC).", "r²SCAN bands of the undoped cell in VASP (72 atoms): 363 s on 32 vCPUs (AMD EPYC).", "r²SCAN bands of the undoped cell with carriers in a uniform background in VASP (72 atoms): 500 s on 32 vCPUs (AMD EPYC).", "TASK bands of the doped cell in VASP (72 atoms): 556 s on 32 vCPUs (AMD EPYC).", "TASK bands of the undoped cell in VASP (72 atoms): 345 s on 32 vCPUs (Intel Xeon).", "TASK bands of the undoped cell with carriers in a uniform background in VASP (72 atoms): 587 s on 32 vCPUs (AMD EPYC).", "LAK bands of the doped cell in VASP (72 atoms): 841 s on 32 vCPUs (AMD EPYC).", "LAK bands of the undoped cell in VASP (72 atoms): 442 s on 32 vCPUs (AMD EPYC).", "LAK bands of the undoped cell with carriers in a uniform background in VASP (72 atoms): 535 s on 32 vCPUs (AMD EPYC).", "HSE06 bands of the doped cell in VASP (72 atoms): 2,557 s on 32 vCPUs (AMD EPYC).", "HSE06 bands of the undoped cell in VASP (72 atoms): 2,150 s on 32 vCPUs (AMD EPYC).", "HSE06 bands of the undoped cell with carriers in a uniform background in VASP (72 atoms): 3,187 s on 32 vCPUs (Intel Xeon)."]}